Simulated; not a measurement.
{"formula": "Li3Y2PuS6", "space_group": "C2/m", "property": "refractive index and optical absorption", "method": {"name": "r²SCAN by independent particles, moved to HSE06's gap, without excitons, local fields, phonons or spin–orbit coupling", "program": "dft", "known_error": "We have no test on magnets, and in our tests on 54 other crystals with direct gaps over 1.2 eV, it missed the refractive index measured below the gap by 3% on average."}, "notes": ["Spin–orbit coupling, which is left out, splits a partly filled f shell, and may change the gap and this spectrum markedly.", "The onsets share the error of HSE06's gap. We have no test on such magnets, and in our tests on four magnetic dioxides of actinides HSE06 missed the measured gap by 0.3 eV on average.", "Coordinates of k are in the reciprocal axes of the conventional cell.", "The remaining notes are on the crystal's structure and ground state.", "A partly filled 5f shell has several states in r²SCAN, and a calculation can end in one that is up to 0.1 eV per atom above the lowest, with another gap and another ranking of the magnetic orders.", "r²SCAN puts the filled 5f levels of plutonium too high and the empty ones too low, so the real gap may be much wider than r²SCAN's.", "With spin–orbit coupling a gap in r²SCAN is usually too narrow, so it needn't be nearer the real one than the gap without.", "r²SCAN can choose the wrong magnetic order, or give one to a crystal that really has none."], "caution": "Some of these results are doubtful; see the notes after them.", "values": {"refractive_index_at_long_wavelengths": 2.26, "electronic_permittivity": 5.1, "refractive_index_at_589_nm": 2.36, "refractive_index_at_589_nm_by_polarisation": {"nearly perpendicular to the ab plane": 2.25, "along b": 2.42, "at 6° from a": 2.42}, "birefringence_at_long_wavelengths": 0.132, "birefringence_at_589_nm": 0.169, "abbe_number": null, "onset_of_direct_absorption_at_1_per_μm_eV": 2.72, "onset_above_band_gap_eV": 0.5, "onset_of_direct_absorption_at_10_per_μm_eV": 4.08, "direct_absorption_at_589_nm_per_μm": 0, "efficiency_of_an_ideal_solar_cell_0.5_μm_thick_by_direct_absorption_percent": 7.3}, "structure": {"cell": {"a": 6.848, "b": 11.825, "c": 6.571, "beta": 110.21}, "sites": [["Li", "2a", 0, 0, 0], ["Li", "4g", 0, 0.3296, 0], ["Y", "4h", 0, 0.1663, 0.5], ["Pu", "2d", 0, 0.5, 0.5], ["S", "4i", 0.2444, 0, 0.7512], ["S", "8j", 0.2472, 0.1693, 0.2498]], "relaxed_in": "r²SCAN", "starting_structure": "a calculated one from the Alexandria database"}, "ground_state": {"method": "r²SCAN", "program": "dft", "energy_above_hull_meV_per_atom": 6, "magnetic_order": "ferromagnetic", "kind_of_order_is_decided_in_this_method": false}, "notes_on_the_results": {"notes": ["Every transition is moved up by 1.57 eV, which makes the least direct gap 2.55 eV, as in HSE06. The band gap in HSE06 is 2.21 eV, and without phonons nothing is absorbed between the two.", "The transition across r²SCAN's least direct gap, at a point near k = (0, 0.71, 0), is forbidden or nearly so: its Kane energy 2|p|²/m is under 0.01 eV. The first transition at that point whose mean Kane energy is 1 eV or more lies 2.61 eV higher.", "Some polarisation reaches 1 per μm at 2.70 eV, and at 2.80 eV all of them do, a spread of 0.10 eV. The first polarisation lies perpendicular to the bc plane and the last at 3° from c, 87° apart.", "Up to 10 eV, the mean ε₂, smoothed by 0.1 eV, has peaks of 6.7 at 5.8 eV and 9.4 at 8.4 eV.", "The mean index rises by 0.1203 from 656 to 486 nm, for an Abbe number of 11.3, which doesn't count, since the crystal absorbs at or near those wavelengths.", "Sunlight (AM1.5G) offers 10.4 mA/cm² above the band gap of 2.21 eV, of which a film 500 nm thick on a mirror, with no reflection at its front, absorbs 4.2 by direct transitions. With only the radiative loss of a perfect absorber with that gap, a film's efficiency would be 7.3%. With so indirect a gap a real film also absorbs with a phonon's help, as silicon does, and could be far more efficient. That is as uncertain as the absorption near the edge.", "The shift exceeds the gap that it corrects, so the strength of the absorption near the edge is uncertain. Where that absorption is strong, the index is uncertain too, even at long wavelengths. In a magnet one shift for all transitions is crude, and those within an ion's own shell, which colour many such crystals, are missing. With Pu, spin–orbit coupling could lower the edge by anything from almost nothing to about 1.2 eV, and no value from this spectrum is corrected for that. If p, d or f levels of Pu form a band edge, spin–orbit coupling mixes them, which can brighten a weak or forbidden transition, though not one that parity forbids, and can shrink the spread between polarisations. r²SCAN misplaces the f levels of Pu, so the transitions from or to them are unreliable.", "The remaining notes are on the crystal's structure and ground state.", "The ground state's moments on plutonium are the spins alone, without the orbital moments that spin–orbit coupling brings. The real moments on plutonium, and their order, may be quite different, or they may vanish.", "The magnetic order is undecided, since the lowest states are too close to rank with confidence."]}, "run_times": {"this_property": ["HSE06 single point with band energies, 2 runs (12 atoms, 30 k-points, bands at 8 k-points, spin-polarised): 4.2 to 4.5 min each on 16 vCPUs (Intel Xeon).", "PBEsol+U single point, 2 runs (12 atoms, 12 k-points, spin-polarised): 6 to 13 s each on 4 vCPUs (Intel Xeon).", "PBEsol+U search for the lowest filling of the orbitals (12 atoms, 12 k-points, spin-polarised, light settings): 33 s on 4 vCPUs (Intel Xeon).", "r²SCAN single point with independent-particle optics, 2 runs (12 atoms, 192 k-points, spin-polarised): 47 s (1 k-point for the optics, 40 empty bands) and 4.4 min (70 empty bands, k·p interpolation between the k-points) on 16 vCPUs.", "Together these used 3.8 vCPU-hours."]}}